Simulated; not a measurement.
{"formula": "ZrNbO4F", "space_group": "P222_1", "property": "piezoelectric response", "method": {"name": "r²SCAN, from the Berry phases and stresses of strained cells, the Born charges and the vibrations at Γ, at 0 K", "program": "dft", "known_error": "In our tests of r²SCAN on three crystals like wurtzite, d₃₃ was 2 to 20% from the measured one, and a soft crystal's coefficients, or those whose electrons' and atoms' parts largely cancel, can be much further off."}, "notes": ["The coefficients are the independent ones of one domain, in Voigt's notation, with x along a and y in the plane of a and b. e is for a held strain, and d for a free crystal. Both change sign in the inverted crystal.", "The remaining notes are on the crystal's structure and ground state.", "In a wide-gap oxide of Ti, V, Nb, Ta, Mo or W, the gap in r²SCAN is typically 0 to 15% below the measured edge of absorption, by our tests."], "caution": "Some of these results are doubtful; see the notes after them.", "structure": {"cell": {"a": 4.147, "b": 6.215, "c": 7.241}, "sites": [["Zr", "2c", 0, 0.4548, 0.25], ["Nb", "2a", 0.9051, 0, 0], ["O", "2a", 0.4809, 0, 0], ["O", "2c", 0, 0.1103, 0.25], ["O", "4e", 0.0151, 0.3097, 0.5554], ["F", "2d", 0.5, 0.4361, 0.25]], "relaxed_in": "r²SCAN", "starting_structure": "a calculated one, made by putting other elements into a structure from the Materials Project or the Crystallography Open Database and relaxing it with the learned potential PET-OMat"}, "values": {"largest_longitudinal_e_C_per_m2": 0.05, "largest_longitudinal_d_pC_per_N": 0.4, "largest_shear_d_pC_per_N": 2.0, "size_of_hydrostatic_d_pC_per_N": 0.0, "largest_longitudinal_g_mV_m_per_N": 2.0, "largest_thickness_coupling_k2_percent": 0.0, "largest_shear_thickness_coupling_k2_percent": 0.1, "largest_clamped_film_e31f_C_per_m2": 0.11, "largest_harvesting_figure_GPa": 0.09, "e_C_per_m2": {"e14": -0.07, "e25": 0.03, "e36": -0.08}, "d_pC_per_N": {"d14": -0.9, "d25": 0.7, "d36": -2.0}, "elastic_constants_GPa": {"C11": 272, "C12": 61.6, "C13": 60.3, "C22": 379, "C23": 132, "C33": 252, "C44": 84.2, "C55": 38.8, "C66": 40.2}}, "ground_state": {"method": "r²SCAN", "program": "dft", "energy_above_hull_meV_per_atom": 37, "magnetic_order": "none"}, "notes_on_the_results": {"notes": ["The longitudinal e is largest in size along (x, y, z) = (0.58, 0.58, 0.58), at −0.05 C/m². Of that, −0.08 comes from the electrons with the atoms held, and +0.03 from the atoms' shifts.", "A plate's most nearly longitudinal thickness vibration has a coupling k² of under 0.1%, however the plate is cut. A shear thickness vibration's k² is up to 0.1%, with the normal along (x, y, z) = (0.86, 0.00, 0.52). Its motion is along (x, y, z) = (0.00, 1.00, 0.00), with an e of 0.07 C/m² in size and a stiffness at zero field of 51.8 GPa. The static permittivity along that normal is 15.2.", "In a film that its substrate holds in the plane, the transverse coefficient e₃₁,f, which is the charge on its faces for a stretch in the plane, is up to 0.11 C/m² in size, with the film's normal along (x, y, z) = (0.69, 0.47, 0.56). With that normal, e₃₁,f is +0.11 C/m² for a stretch along (x, y, z) = (−0.33, 0.88, −0.34), against 0.00 for one across that. Of the +0.11, +0.10 comes from the electrons with the atoms held, and +0.01 from the atoms' shifts. The harvesting figure e₃₁,f²/ε is up to 0.09 GPa, with the normal along (x, y, z) = (0.94, 0.25, 0.22), where e₃₁,f is 0.09 C/m² in size and the film's relative permittivity is 11.9.", "In size, the largest longitudinal d is 0.4 pC/N, along (x, y, z) = (0.58, 0.58, 0.58). The largest voltage coefficient g of a plate with electrodes on its faces, which is d over the free crystal's permittivity, both along its normal, is 2.0 mV m/N, along (x, y, z) = (0.73, 0.47, 0.49). The largest shear coefficient of any cut is 2.0 pC/N in size, with the field along c, and the shear in the plane normal to the field. The crystal isn't polar, so an equal pressure on all sides gives no polarisation.", "No total e here reaches 0.1 C/m², and two programs' values can differ by 0.02 C/m², so e and the figures that follow from it are rough."]}, "run_times": {"this_property": ["r²SCAN DFPT Γ-point phonons, permittivity and Born charges with their ground state (14 atoms, 48 k-points, further k-points of its own for the field's response): 77 s on 4 vCPUs (Intel Xeon 6975P-C).", "r²SCAN single point with Berry-phase polarisation, 7 runs (14 atoms, 96 k-points): 26 to 31 s each on 4 vCPUs (Intel Xeon), summing to 3.5 min.", "Together these used 19 vCPU-minutes."]}}